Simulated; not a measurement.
{"formula": "Ag2CdO4", "space_group": "I4_1/amd", "property": "effective masses", "method": {"name": "r²SCAN without spin–orbit coupling or phonons, as the bare bands' conductivity masses, averaged over each edge's carriers at 300 K", "program": "The DFT code and BoltzTraP2 26.3.1", "known_error": "We have no test on the edges of a gap that may lie between d levels, whose masses depend strongly on the functional."}, "notes": ["A carrier's mass is the harmonic mean over directions.", "The distance to the next band is the least at one k-point, among the states within 0.1 eV of the edge.", "Coordinates of k are in the reciprocal axes of the conventional cell.", "The remaining notes are on the crystal's structure and ground state.", "The gap of an oxide of Zn, Cd, In or tetravalent Sn in r²SCAN is often half the real one."], "caution": "Some of these results are doubtful; see the notes after them.", "structure": {"origin_choice": 2, "cell": {"a": 5.91, "c": 11.531}, "sites": [["Ag", "8c", 0, 0, 0], ["Cd", "4b", 0, 0.25, 0.375], ["O", "16h", 0, 0.02, 0.7554]], "relaxed_in": "r²SCAN", "starting_structure": "a calculated one from the Materials Project"}, "values": {"electron_mass_mₑ": 1.4, "electron_masses_by_direction_mₑ": {"in the ab plane": 1.0, "along c": 5.8}, "electron_density_of_states_mass_mₑ": 4.0, "effective_density_of_conduction_states_at_300_K_per_cm3": 2e+20, "conduction_bottom_at": "near k = (0.48, 0.45, 0.5)", "distance_to_the_next_conduction_band_eV": 0.0, "hole_mass_mₑ": 2.7, "hole_masses_by_direction_mₑ": {"in the ab plane": 3.8, "along c": 1.7}, "hole_density_of_states_mass_mₑ": 6.5, "effective_density_of_valence_states_at_300_K_per_cm3": 4.2e+20, "valence_top_at": "Γ", "distance_to_the_next_valence_band_eV": 0.0}, "ground_state": {"method": "r²SCAN", "program": "dft", "energy_above_hull_meV_per_atom": 117, "magnetic_order": "none"}, "notes_on_the_results": {"notes": ["Two bands meet at the valence top.", "The gap of these bands, 0.82 eV, is well under HSE06's with spin–orbit coupling, 1.98, so their edges may be other states than the real ones, or have other shapes.", "The remaining notes are on the crystal's structure and ground state.", "The crystal lies 117 meV per atom above another structure of this formula, one built by analogy with a form of Cu₂CdO₄, in space group I4_1/a."]}, "run_times": {"this_property": ["r²SCAN single point with band energies, 2 runs (14 atoms, 147 k-points): 12 s (bands at 30 k-points) and 13 s (bands at 1 k-point) on 4 vCPUs (AMD EPYC).", "r²SCAN single point with band energies, 5 runs (14 atoms, 147 k-points): from 9 s (bands at 111 k-points) to 18 s (bands at 320 k-points) on 16 vCPUs (AMD EPYC), summing to 67 s.", "BoltzTraP2, band interpolation and Boltzmann transport (14 atoms, 8 bands, 546 irreducible k-points): 16 s on 4 vCPUs (AMD EPYC).", "Together these used 21 vCPU-minutes."]}}